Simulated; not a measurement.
{"formula": "CsTiSeS2", "space_group": "P-1", "property": "electric field gradients and quadrupole couplings", "method": {"name": "r²SCAN+rVV10", "program": "dft", "known_error": "In our tests on 74 crystals, 83 quadrupole couplings of various elements lay typically 10% from the measured ones, and within 25% four times in five, though small ones can be far off."}, "notes": ["The gradients are for atoms at rest. Vzz is the tensor's principal value of largest size. A coupling is the size of eQVzz/h, for the isotope's tabulated quadrupole moment Q (Stone, IAEA, INDC(NDS)-0833, 2021). A site's number counts its element's sites in the structure's order.", "The remaining notes are on the crystal's structure and ground state.", "The gap in r²SCAN+rVV10 is typically 20 to 30% too narrow, by our tests."], "caution": "Some of these results are doubtful; see the notes after them.", "structure": {"cell": {"a": 6.279, "b": 7.571, "c": 8.235, "alpha": 96.19, "beta": 119.45, "gamma": 111.29}, "sites": [["Cs", "2i", 0.1388, 0.1353, 0.3409], ["Ti", "2i", 0.21, 0.4961, 0.9382], ["Se", "2i", 0.1141, 0.5988, 0.4336], ["S", "2i", 0.242, 0.7473, 0.1444], ["S", "2i", 0.4146, 0.3046, 1.072]], "relaxed_in": "r²SCAN+rVV10", "starting_structure": "a guess, made by putting other elements into another crystal's structure, and relaxing or resizing it with learned potentials"}, "values": {"sites": {"Cs": {"Vzz_1e21_V_per_m2": 4.74, "asymmetry": 0.64, "isotope": "133Cs", "quadrupole_coupling_size_MHz": 0.393, "highest_NQR_line_MHz": 0.081}, "Ti": {"Vzz_1e21_V_per_m2": -2.28, "asymmetry": 0.87, "Vzz_axis": "towards a neighbouring S", "isotope": "49Ti", "quadrupole_coupling_size_MHz": 13.6, "highest_NQR_line_MHz": 2.69}, "Se": {"Vzz_1e21_V_per_m2": 48.8, "asymmetry": 0.16}, "S1": {"Vzz_1e21_V_per_m2": 2.52, "asymmetry": 0.21, "isotope": "33S", "quadrupole_coupling_size_MHz": 4.23, "highest_NQR_line_MHz": 2.13}, "S2": {"Vzz_1e21_V_per_m2": -1.32, "asymmetry": 0.98, "isotope": "33S", "quadrupole_coupling_size_MHz": 2.21, "highest_NQR_line_MHz": 1.27}}}, "ground_state": {"method": "r²SCAN+rVV10", "program": "dft", "energy_above_hull_meV_per_atom": 4, "magnetic_order": "none"}, "notes_on_the_results": {"notes": ["Where the asymmetry is near 1, Vzz's sign and axis say little.", "The remaining notes are on the crystal's structure and ground state.", "The crystal's relaxation moved far from the starting structure."]}, "run_times": {"this_property": ["r²SCAN+rVV10 single point with electric field gradients (10 atoms, 150 k-points): 18 s on 16 vCPUs (Intel Xeon)."]}}